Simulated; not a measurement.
{"step": "AlH2(Cp)* → AlH2* + (Cp)*", "abbreviations": {"Cp": "cyclopentadienyl, C5H5"}, "face": "NiAl(100)", "about": "Part of a network of reactions for the thermal atomic layer deposition of NiAl on itself. The slab was cut from the crystal at rev-vdW-DF2's lattice (a = 2.881 Å), and is 8.6 Å thick, with its lowest 57% of atoms held and Al outermost. In rev-vdW-DF2 its surface energy is 26% above that of the lowest face that was tried, (110), at chemical potentials midway between those of the film's equilibria with its two neighbouring solids. In rev-vdW-DF2's tests of this slab with Cl, CO and an adatom, a finer k-mesh than the energies' moved an energy of adsorption by up to 0.02 eV (1.4%), a wider cell (where the site was the same) by 0.007 eV (0.4%), and more held layers by 0.03 eV (1.9%), where the percentages are of those energies' mean size.", "method": "Plane-wave PAW DFT in our DFT code. rev-vdW-DF2 made the structures and vibrations, from starts that learned potentials proposed, and r²SCAN+rVV10, optB88-vdW and RPBE are single points on those structures. optB88-vdW is close kin to rev-vdW-DF2, so their agreement shows little, and RPBE has no dispersion, so it binds large fragments too weakly. A star marks what is adsorbed. Each fragment is alone in its cell on a clean face, where a film that grows is crowded and rough. Energies are electronic, with no zero-point energy unless they say so. The slab is Al48Ni36, with its lowest 48 atoms held, in a cell of 1.00 nm² by 25 Å, with a dipole correction. Its k-mesh is 2×2 shifted for structures and 3×3 shifted for energies, which are extrapolated from a Gaussian smearing of 0.2 eV. Each energy had a search for lower electronic states. rev-vdW-DF2's also tested for a magnet, and the other methods have spin only where it found one. Wavenumbers are with the slab held still, so by the reduced mass the stretch of a bond to one of its atoms is too low, by up to about half where that atom is much the lighter. Reactants and products are each at their lowest found, and apart, from runs that aren't among those timed here. Free molecules and solids were relaxed in rev-vdW-DF2 too, in cells and meshes of their own, and each method has one cutoff for them and the slab. Atoms count as bonded within 1.22 times the sum of their covalent radii plus 0.1 Å, and hollows of different stacking aren't told apart.", "search": "The learned potential PET-MAD began 32 scans, and refined the lowest, which it also tried at 24 other places. Another learned potential climbed from 32 copies of the lowest tops. A second search began from a low pose of AlH2(Cp)* that DFT had relaxed. DFT tried 3 of the lowest paths, and a lower one may exist. Moves between sites and conformers are taken to be faster than the step. One calculator jumped between all these structures, which is the likely cause of any warning on its trajectory's energy.", "known_errors": ["Against 15 barriers of small molecules on Ru, Rh, Ir and NiAl, derived from measurements (three are those of functionals that match molecular beams, one of them RPBE), the mean absolute error was 0.41 eV (46% of the mean size) in rev-vdW-DF2, 0.50 (55%) in r²SCAN+rVV10, 0.35 (39%) in optB88-vdW and 0.16 (18%) in RPBE. On average rev-vdW-DF2 put the 7 from the gas 0.56 eV (77%) too low, the 5 splittings on the surface 0.29 eV (31%) too low and the 3 recombinations 0.28 eV (22%) too high. In rev-vdW-DF2, 29 differences between them of over 0.2 eV (0.87 on average) were 58% off, and 86% had the right sign. So rev-vdW-DF2 missed our pass mark (0.2 eV and 25%, with differences under 50% off and 85% right in sign). RPBE met it. Trends between faces are barely tested. No measured case had a halogen, a precursor or a large ligand, or was on Mo or a silicide.", "In all 26 whole reactions that were checked against tabulated enthalpies (of metal halides, carbonyls and RuO₄), all four methods put the way from the gaseous precursor to the film too far uphill, by a mean 1.6 to 1.9 eV a molecule (47% to 57% of the mean size). Their spread doesn't show this error, and how it's shared among the steps is unknown.", "A random 162 steps were searched again on PET-MAD alone, about three times as hard and from another seed. In rev-vdW-DF2 its top was over 0.1 eV lower (about 14% of a typical barrier) in 24, and that much higher in 11. Only 10 of the lower ones were converged saddles that lead to the products, and those were at most 0.5 eV lower.", "As a test of the program alone, VASP made r²SCAN+rVV10 single points on the same structures for 1099 steps of smaller fragments without spin. Its barriers differed from our DFT code's by a mean 0.004 eV (0.6% of their mean size), and by at most 0.03."], "outcome": "On the lowest proposed path DFT found no saddle, and its start relaxed straight to the products. The top is no stationary point: DFT relaxed it with its reacting coordinates held where PET-MAD's path was highest, and with springs on any other bond within the adsorbate that was about to part.", "top_above_the_reactants_eV": {"r²SCAN+rVV10": 0.48, "optB88-vdW": 0.48, "RPBE": 0.45}, "top_above_the_free_molecule_eV": {"r²SCAN+rVV10": -3.27, "RPBE": -1.64, "signs": "agree"}, "reaction_energy_eV": {"rev-vdW-DF2": -0.41, "r²SCAN+rVV10": -0.39, "optB88-vdW": -0.42, "RPBE": -0.63, "range": "0.24 eV, 52% of their mean size (0.03 eV without RPBE)", "signs": "agree"}, "rates": {"about": "By transition-state theory, at kT/h over the highest in free energy of the top and the two sides, with no tunnelling, diffusion or count of equivalent paths. Where two fragments meet, a constant is per site, and is to be multiplied by both coverages. The adsorbate's atoms vibrate harmonically on a rigid slab, with imaginary modes and those under 50 cm⁻¹ raised to that, which understates the entropy of what is loosely bound.", "°C": [200, 300, 400], "forward": {"rev-vdW-DF2_zero_point_change_to_the_top_eV": -0.03, "rev-vdW-DF2_prefactor_over_the_top_at_300_°C_per_s": "4.4e+13", "log10_rate_constant_per_s": {"rev-vdW-DF2": [8.9, 9.8, 10.4], "r²SCAN+rVV10": [8.7, 9.6, 10.3], "optB88-vdW": [8.7, 9.7, 10.3], "RPBE": [9.0, 9.9, 10.5], "range": [0.3, 0.3, 0.2], "range_without_RPBE": [0.2, 0.2, 0.1]}}, "backward": {"rev-vdW-DF2_zero_point_change_to_the_top_eV": 0.0, "rev-vdW-DF2_prefactor_over_the_top_at_300_°C_per_s": "2.2e+12", "log10_rate_constant_per_s": {"rev-vdW-DF2": [3.0, 4.6, 5.8], "r²SCAN+rVV10": [3.1, 4.7, 5.8], "optB88-vdW": [2.8, 4.4, 5.6], "RPBE": [0.9, 2.9, 4.3], "range": [2.2, 1.8, 1.5], "range_without_RPBE": [0.3, 0.3, 0.2]}}, "from_the_gas": {"about": "Of an ideal gas that is trapped at every collision, and then either leaves or takes this step, on 15 sites a nm².", "collisions_per_site_and_s_at_10_Pa": [8300.0, 7600.0, 7000.0], "log10_chance_per_collision": {"rev-vdW-DF2": [0.0, 0.0, 0.0], "r²SCAN+rVV10": [0.0, 0.0, 0.0], "optB88-vdW": [0.0, 0.0, 0.0], "RPBE": [0.0, 0.0, 0.0], "range": [0.0, 0.0, 0.0], "range_without_RPBE": [0.0, 0.0, 0.0]}}}, "in_rev-vdW-DF2": {"apart": {"AlH2(Cp)*": "Al to 4 Al and 1 Ni; C to 1 Al (×4); H to 1 Al (×2)", "AlH2*": "Al to 4 Al; H to 1 Al", "(Cp)*": "C to 1 Al (×5)"}, "along_the_path": {"top": {"eV_against_the_top_on_the_structures_mesh": 0.0, "parting_Al1–C6_Å": 2.68, "bonded": "Al to 3 Al; C to 1 Al (×4); H to 1 Al"}, "after": {"eV_against_the_top_on_the_structures_mesh": -0.73, "parting_Al1–C6_Å": 5.12, "bonded": "Al to 4 Al; C to 1 Al (×5); H to 1 Al"}}, "at_the_top": {"bonds_to_the_slab_Å": {"Al1–Al(s)": [2.51, 2.87, 3.07], "C4–Al(s)": [2.07], "C6–Al(s)": [2.08], "C8–Al(s)": [2.06], "C10–Al(s)": [2.46], "H13–Al(s)": [1.72]}, "own_bonds_Å": {"C2–C4": 1.47, "C4–C6": 1.57, "C6–C8": 1.58, "C2–C10": 1.38, "C8–C10": 1.5, "Al1–H12": 1.59, "Al1–H13": 1.78}, "bader_charge_e": -2.72, "bader_charges_e": {"Al1": 0.97, "C2": -0.14, "C4": -0.54, "C6": -0.68, "C8": -0.63, "C10": -0.24}, "work_function_eV": {"clean": 4.22, "with_it": 4.03}, "largest_move_of_a_slab_atom_Å": 0.15, "wavenumbers_cm-1": "56 96 135 143 189 249 254 310 384 459 505 530 547 567 671 730 763 798 814 880 902 940 968 992 1039 1066 1101 1150 1219 1226 1303 1426 1469 1835 2850 2855 2968 3068 3088", "structure_Å": "Al1 0.00 0.00 2.06; C2 -4.33 2.13 2.27; H3 -5.27 2.60 2.56; C4 -3.12 2.89 1.93; H5 -2.91 3.73 2.61; C6 -1.97 1.81 1.89; H7 -1.38 1.93 2.82; C8 -2.73 0.41 1.90; H9 -2.36 -0.29 2.67; C10 -4.15 0.77 2.20; H11 -4.90 0.03 2.49; H12 -0.22 0.01 3.64; H13 -0.43 -1.69 1.68; Al(s) -1.07 2.05 0.04; Al(s) 1.38 0.51 0.02; Al(s) -0.28 -1.95 -0.02; Al(s) -3.45 3.65 0.04; Al(s) -2.69 -0.34 -0.02; Al(s) -5.07 1.24 -0.03"}}, "notes": ["Another path has a saddle in rev-vdW-DF2, at +0.30 eV from this top.", "No barrier was sought between the gas and its adsorbed state."], "notes_on_the_results": {"doubts": ["AlH2(Cp)* has a ring that lies on the slab, and holds its Al by only one carbon, so it's well on the way to splitting."]}, "run_times": ["a search for a fragment's poses with the learned potential PET-MAD (97 atoms): 830 s on 16 vCPUs (AMD EPYC).", "a search for a step's saddles with the learned potential PET-MAD, 2 runs (97 atoms): 873 to 1,016 s each on 16 vCPUs (Intel Xeon).", "rev-vdW-DF2 search for a saddle and its ends in our DFT code, with the learned potential PET-MAD choosing the steps, 3 runs (97 atoms): 360 to 2,239 s each on 16 vCPUs (AMD EPYC, Intel Xeon).", "rev-vdW-DF2 relaxation of a slab in our DFT code (84 atoms): 53 s on 16 vCPUs (Intel Xeon).", "rev-vdW-DF2 single point on a slab in our DFT code, with a search for lower electronic states, 3 runs (84 to 97 atoms): 25 to 516 s each on 16 vCPUs (AMD EPYC, Intel Xeon).", "r²SCAN+rVV10 single point on a slab in our DFT code, with a search for lower electronic states, 2 runs (84 to 97 atoms): 165 to 214 s each on 16 vCPUs (Intel Xeon).", "optB88-vdW single point on a slab in our DFT code, with a search for lower electronic states, 2 runs (84 to 97 atoms): 33 to 37 s each on 16 vCPUs (AMD EPYC).", "RPBE single point on a slab in our DFT code, with a search for lower electronic states, 2 runs (84 to 97 atoms): 58 to 77 s each on 16 vCPUs (Intel Xeon).", "searches for saddles and their ends with a learned potential, and not DFT (97 atoms): 39 s on one shared H100.", "rev-vdW-DF2 force constants of an adsorbate by finite differences in our DFT code, 3 runs (97 atoms): 299 to 391 s each on 16 vCPUs (AMD EPYC)."]}